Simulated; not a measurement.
{"formula": "BaTiF6", "space_group": "R-3", "property": "effective masses", "method": {"name": "r²SCAN without spin–orbit coupling or phonons, as the bare bands' conductivity masses, averaged over each edge's carriers at 300 K", "program": "The DFT code and BoltzTraP2 26.3.1"}, "notes": ["A carrier's mass is the harmonic mean over directions.", "The distance to the next band is the least at one k-point, among the states within 0.1 eV of the edge.", "Coordinates of k are in the reciprocal axes of the conventional cell.", "The remaining notes are on the crystal's structure and ground state.", "The gap of a halide in r²SCAN is typically 25 to 35% too narrow, by our tests."], "caution": "Some of these results are doubtful; see the notes after them.", "structure": {"cell": {"a": 5.424, "c": 15.322}, "sites": [["Ba", "3a", 0, 0, 0], ["Ti", "3b", 0, 0, 0.5], ["F", "18f", 0.0568, 0.304, 0.4287]], "relaxed_in": "r²SCAN", "starting_structure": "a calculated one from the Alexandria database"}, "values": {"electron_mass_mₑ": 33, "electron_masses_by_direction_mₑ": {"in the ab plane": 40, "along c": 24}, "electron_density_of_states_mass_mₑ": 39, "effective_density_of_conduction_states_at_300_K_per_cm3": 6.1e+21, "conduction_bottom_at": "zone-boundary point k = (0, 0.5, 1)", "distance_to_the_next_conduction_band_eV": 0.0, "hole_mass_mₑ": 9.8, "hole_masses_by_direction_mₑ": {"in the ab plane": 11, "along c": 7.8}, "hole_density_of_states_mass_mₑ": 29, "effective_density_of_valence_states_at_300_K_per_cm3": 3.9e+21, "valence_top_at": "zone-boundary point k = (0, 0, 1.5)", "distance_to_the_next_valence_band_eV": 0.0}, "ground_state": {"method": "r²SCAN", "program": "dft", "energy_above_hull_meV_per_atom": 59, "magnetic_order": "none"}, "notes_on_the_results": {"notes": ["Two bands meet at the valence top, to within 5 meV.", "HSE06 puts the valence top near k = (0.3, −0.11, 0.78), so the holes' masses may differ from these.", "The remaining notes are on the crystal's structure and ground state.", "The crystal lies 59 meV per atom above another structure of this formula, one from the Materials Project in space group R-3m."], "on_the_method": {"known_error": "We have no test on bands as narrow as its electrons' and holes', whose masses depend strongly on the functional, and whose real carriers often hop as small polarons."}}, "run_times": {"this_property": ["r²SCAN single point with band energies, 3 runs (8 atoms, 81 k-points): from 6 s (bands at 1 k-point) to 20 s (bands at 84 k-points) on 4 vCPUs (Intel Xeon), summing to 39 s.", "r²SCAN single point with band energies, 3 runs (8 atoms, 81 k-points): from 5 s (bands at 309 k-points) to 12 s (bands at 320 k-points) on 16 vCPUs, summing to 29 s.", "BoltzTraP2, band interpolation and Boltzmann transport (8 atoms, 11 bands, 427 irreducible k-points): 17 s on 4 vCPUs (Intel Xeon).", "Together these used 11 vCPU-minutes."]}}